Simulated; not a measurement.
{"formula": "LaPt2ZnGa", "space_group": "I-4m2", "property": "relaxed structure and formation energy", "method": {"name": "r²SCAN", "program": "our DFT code", "known_error": "On alloys and other crystals with few anions or none in our tests, it missed measured formation enthalpies by 0.05 eV per atom and volumes by 1.5% on average. Its competing phases and elements may have used any of our builds. Put on one zero, their energies agreed within 0.13 meV per atom in nine of ten, but about one magnetic run in fifty ended in another state."}, "notes": ["A learned potential took the relaxation's first steps, and DFT finished it. No distortion of lower symmetry was looked for, except any that an order of spins or orbitals brings, so the crystal may be unstable against one.", "The values with spin–orbit coupling rest on a further run, with no atom moved. All the others leave it out. In our tests on six compounds, our DFT code and VASP differed by 0.01 eV per atom on average in the coupling's effect on the formation energy.", "The hull is built from a list of measured and predicted phases of these elements, in the same method. Most of those were relaxed by a learned potential and then loosely by DFT, which in a few left the potential's cell as it was.", "In our tests the cohesive energies of 22 transition metals missed by 0.4 eV per atom on average, and a compound carries its elements' errors in proportion.", "The states at the Fermi level are averaged over about 0.1 eV.", "The formation energy is relative to double hcp La, fcc Pt, hcp Zn and α-Ga.", "Our list of phases has no other structure of this formula, so none was compared."], "structure": {"cell": {"a": 4.146, "c": 11.437}, "sites": [["La", "2a", 0, 0, 0], ["Pt", "4e", 0, 0, 0.3811], ["Zn", "2c", 0, 0.5, 0.25], ["Ga", "2d", 0, 0.5, 0.75]], "relaxed_in": "r²SCAN", "before_relaxation": {"source": "a calculated one from the Alexandria database", "space_group": "I-4m2", "cell": {"a": 4.172, "c": 11.529}, "sites": [["La", "2a", 0, 0, 0], ["Pt", "4e", 0, 0, 0.3827], ["Zn", "2c", 0, 0.5, 0.25], ["Ga", "2d", 0, 0.5, 0.75]]}}, "values": {"formation_energy_eV_per_atom": -0.965, "energy_above_hull_meV_per_atom": 21, "cohesive_energy_eV_per_atom": 4.89, "band_gap_eV": 0.0, "states_at_fermi_level_per_eV_per_atom": 0.53, "unenhanced_sommerfeld_coefficient_mJ_per_K2_per_mol_of_atoms": 1.24, "density_g_per_cm3": 11.22, "volume_Å3_per_atom": 19.66, "magnetic_order": "none", "formation_energy_with_spin_orbit_eV_per_atom": -0.944, "band_gap_with_spin_orbit_eV": 0.0, "states_at_fermi_level_with_spin_orbit_per_eV_per_atom": 0.53, "dimensions_of_bonding": 3, "is_polar": false, "nearest_neighbours_Å": {"Pt–Ga": 2.56, "Pt–Zn": 2.56, "La–Pt": 3.23}, "neighbours": {"La": "8 Pt at 3.23 Å, 4 Zn at 3.53 Å and 4 Ga at 3.53 Å", "Pt": "2 Zn at 2.56 Å, 2 Ga at 2.56 Å, 1 Pt at 2.72 Å and 4 La at 3.23 Å", "Zn": "4 Pt at 2.56 Å, 4 Ga at 2.93 Å and 4 La at 3.53 Å [distorted cuboctahedron]", "Ga": "4 Pt at 2.56 Å, 4 Zn at 2.93 Å and 4 La at 3.53 Å [distorted cuboctahedron]"}, "lowest_mixture_of_other_formulas": [{"formula": "LaPt2Ga2", "space_group": "P4/nmm", "share_of_atoms": 0.5, "formation_energy_eV_per_atom": -1.074, "structure_is_by_analogy": true}, {"formula": "LaPt2Zn2", "space_group": "I4/mmm", "share_of_atoms": 0.5, "formation_energy_eV_per_atom": -0.898, "structure_is_from": "OQMD"}], "energy_above_that_mixture_meV_per_atom": 21}, "notes_on_the_results": {"notes": ["No lower state came from starting with parallel spins."]}, "run_times": {"relaxation_and_ground_state": ["The learned potential PET-MAD, first guess at the structure, which DFT may not use (5 atoms): 10 s on 4 vCPUs (AMD EPYC).", "Our DFT code, r²SCAN single point, 5 runs (5 atoms): from 10 s (100 k-points, spin-polarised) to 19 s (864 k-points) on 4 vCPUs (AMD EPYC), summing to 73 s.", "Our DFT code, r²SCAN relaxation, 2 runs (5 atoms, 5 steps): 18 s (400 k-points) and 32 s (864 k-points) on 4 vCPUs (AMD EPYC).", "Our DFT code, r²SCAN single point with band energies (5 atoms, 512 k-points, bands at 187 k-points): 26 s on 4 vCPUs (AMD EPYC).", "Our DFT code, r²SCAN single point with density of states (5 atoms, 243 k-points, 1,944-point k-mesh for the density of states): 26 s on 4 vCPUs (AMD EPYC).", "Our DFT code, r²SCAN+SOC single point with density of states (5 atoms, 243 k-points, 1,944-point k-mesh for the density of states): 21 s on 16 vCPUs (AMD EPYC).", "Together these used 18 vCPU-minutes."]}}